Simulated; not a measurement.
{"formula": "Al(IO3)3", "space_group": "P6_3", "property": "spin–orbit splittings at the band edges", "method": {"name": "r²SCAN with spin–orbit coupling", "program": "dft", "known_error": "In our tests on 11 semiconductors with no atom heavier than tellurium, r²SCAN's split-off energies were typically 5% under the measured ones (in Carrier and Wei, arXiv:cond-mat/0403409), while its gaps are usually too narrow, and its spin splittings have had only one test against measurement (Sakano et al., arXiv:1205.3005)."}, "notes": ["The bands, and so the gap, were made self-consistent with spin–orbit coupling, with no atom moved.", "Coordinates of k are in the reciprocal axes of the conventional cell.", "The remaining notes are on the crystal's structure and ground state.", "The gap in r²SCAN is typically 20 to 30% too narrow, by our tests."], "structure": {"cell": {"a": 9.018, "c": 5.25}, "sites": [["Al", "2b", "1/3", "2/3", 0], ["I", "6c", 0.0226, 0.3355, 0.6416], ["O", "6c", 0.0423, 0.2161, 0.8982], ["O", "6c", 0.132, 0.5498, 0.7941], ["O", "6c", 0.1935, 0.7103, 0.2218]], "relaxed_in": "r²SCAN", "starting_structure": "a calculated one from the Materials Project"}, "values": {"r²SCAN_gap_without_the_coupling_eV": 4.0, "r²SCAN_gap_with_the_coupling_eV": 3.91, "valence_top_at": "near k = (0.08, 0.25, 0.21)", "conduction_bottom_at": "near k = (0, 0, 0.02)", "valence_spin_splitting_meV": 12, "conduction_spin_splitting_meV": 11, "conduction_spin_splitting_coefficient_α_eV_Å": 0.22}, "ground_state": {"method": "r²SCAN", "program": "dft", "energy_above_hull_meV_per_atom": 0, "magnetic_order": "none"}, "notes_on_the_results": {"notes": ["Without the coupling, neither edge is a threefold level that lies clear of the other bands, so no split-off energy is given.", "Spins at the valence edge: the band's two branches lie 12 meV apart. The edge is a valley away from the k-points at which time reversal makes them meet, so it has no linear coefficient.", "Spins at the conduction edge: the band's two branches lie 11 meV apart. The edge lies 0.025 Å⁻¹ from Γ, where time reversal makes them meet, and 2.5 meV lower than the band there. Near Γ they part by 2αk, with a linear coefficient α of 0.22 eV Å along [0 0 1] and 0.16 across it. The spins mix Rashba's pattern with a radial one. Their component along any one axis makes up at most 53% of their squared length, with each direction of k weighted by its splitting squared. But the spin–orbit field that splits the branches keeps less to one axis than the spins do, since they follow it more fully along some axes than along others. The field's share, which is the largest α² over the sum of α² along α's three principal axes, is 48%, and counts as the overall share. Rashba's pattern makes up 32% of the spins' squared length, with the same weights.", "The remaining notes are on the crystal's structure and ground state.", "An estimate puts this formula's other structure higher. It rests on a stored DFT result in the DFT code's r²SCAN+rVV10, shifted by a fit to the scale of the DFT code's r²SCAN. Only the shift depends on a structure that a learned potential relaxed."]}, "run_times": {"this_property": ["r²SCAN+SOC single point with band energies (26 atoms, 45 k-points, with a search for the band edges over many further k-points): 61 s on 16 vCPUs (AMD EPYC)."]}}